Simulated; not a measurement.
{"formula": "Sr2Ir3CuGa4", "space_group": "P-4m2", "property": "surface energy and work function", "of": {"face": "(0 0 1)", "terminations": ["Ga, with IrCu at 1.27 Å beneath it as cut", "Sr, with Ir at 1.25 Å beneath it as cut"]}, "method": {"name": "r²SCAN on a slab", "program": "dft", "known_error": "In our r²SCAN tests, work functions were 0.2 eV too low on average and up to 0.7 (37 faces of 16 crystals), and five elements' mean surface energies within 21% of measurement; compounds' are untested."}, "notes": ["The surface stress is rough: in our test on one face of a metal, it went from 0.8 to 1.9 N/m with the mesh and the thickness.", "The cut breaks 21.6 Sr–Ga (3.30 Å), 10.8 Sr–Cu (3.33 Å), 10.8 Sr–Ir (3.33 Å) and 5.4 Ir–Ga (2.53 Å) bonds per nm², for the two new faces together.", "The slab's two sides differ, so its energy and stress are their means, and any pair of numbers is in the order of the terminations.", "The slab is bare and stoichiometric. A learned potential (PET-OMat) chose its cut and starting positions, from which r²SCAN relaxed it, with its middle held. A reconstruction may have been missed, and no other thickness was tried.", "The values leave out spin–orbit coupling."], "structure": {"cell": {"a": 4.302, "c": 10.248}, "sites": [["Sr", "2g", 0, 0.5, 0.2476], ["Ir", "1a", 0, 0, 0], ["Ir", "2g", 0, 0.5, 0.6299], ["Cu", "1b", 0.5, 0.5, 0], ["Ga", "1c", 0.5, 0.5, 0.5], ["Ga", "1d", 0, 0, 0.5], ["Ga", "2g", 0, 0.5, 0.8765]], "relaxed_in": "r²SCAN", "starting_structure": "a calculated one from the Alexandria database", "slab": {"atoms": 20, "thickness_A": 20.5, "surface_cell": {"a": 4.3, "b": 4.3, "gamma": 90.0}}}, "values": {"mean_surface_energy_J_per_m2": 1.13, "work_function_eV": [4.5, 2.29], "mean_tensile_surface_stress_averaged_over_directions_N_per_m": 1.4, "outer_atoms_move_out_from_slab_middle_A": [{"Ga": -0.12}, {"Sr": -0.07}]}, "ground_state": {"method": "r²SCAN", "program": "dft", "energy_above_hull_meV_per_atom": 50, "magnetic_order": "none"}, "run_times": {"this_property": ["The learned potential PET-OMat, first guess at the structure, which DFT may not use (10 atoms): 9 s on 4 vCPUs (AMD EPYC).", "The learned potential PET-OMat, screening and relaxations of candidate slabs, 3 runs (at most 112 atoms): from 33 s (1 face) to 5.0 min (13 faces) on 16 vCPUs (AMD EPYC), summing to 6.4 min.", "r²SCAN relaxation in a fixed cell, 3 runs (cell with vacuum): from 36 s (30 atoms, 36 k-points, 5 steps) to 2.3 min (40 atoms, 24 k-points, 6 steps) on 16 vCPUs, summing to 3.6 min.", "r²SCAN single point, 6 runs: from 21 s (10 atoms, 1,183 k-points) to 91 s (30 atoms, 78 k-points, cell with vacuum) on 16 vCPUs, summing to 5.7 min.", "Together these used 4.2 vCPU-hours.", "These runs were for 3 cuts of its faces together."]}}